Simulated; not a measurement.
{"material": "amorphous Zr₀.₆Ti₀.₄O₂ on monolayer MoS₂", "family": "amorphous insulators on monolayer channels", "design": {"channel": "MoS2", "host": "Zr", "guest": "Ti", "share": 0.4, "nitrogen": 0}, "what": "one periodic stack of amorphous Zr₀.₆Ti₀.₄O₂ and monolayer MoS₂, with two interfaces", "formula": "Mo12Ti15Zr22H8O78S24", "method": "A stack is periodic, with one perfect trigonal prismatic sheet of 12 formula units between the two faces of a film of the insulator. The film was melted and quenched alone by the learned potential PET-MAD, with every mass set to 25 u, and four hydrogens on each face, which extra anions balance (two H₂O in an oxide). Restraints kept it within 21 Å, the anions apart, and each hydrogen on an anion near its face. That potential, with D3's dispersion, laid the sheet on the film and set the stack's height. Then r²SCAN+rVV10 relaxed its atoms for up to about eight steps at Γ, and r²SCAN at one other k-point lined up the sheet and the film's middle by the potentials at their atoms. The insulator's edges are medians over 6 cells of the glass alone, which PET-MAD quenched and r²SCAN relaxed. They are from PBE0 with 1/ε∞ of exact exchange, in one snapshot of PET-MAD's zero-point and 300 K vibrations. The sheet is cut from the 2H crystal, as r²SCAN+rVV10 relaxes that. Its edges are the free sheet's in HSE06, each moved as spin–orbit coupling moves r²SCAN's. The code is our DFT code, but for the crystal, the spin–orbit shifts and the glass's ε∞, which are VASP's.", "check_against_measurements": {"summary": "This method failed its check, against 20 barriers for holes by photoemission on MoS₂ and WS₂ of one or more layers. A change of insulator was 1.31 eV off (root mean square), where 0.5 was allowed and predicting no change gives 1.28. The values were 1.0 eV off, and the worst, one each of TiO₂ and ZnO, 2.5 eV. Three changes of channel on silica were 0.95 eV off, against 0.57. Six conduction edges by internal photoemission were from 0.4 eV too low to 1.4 eV too high. These figures are from before hydrogen was tethered to the anions in the melt. The channel's gap, which the barrier for electrons subtracts, is unchecked, as are the density, the permittivity and the bonds.", "properties": {}}, "caveats": ["The barriers rest on the dipoles of the film's faces, which the potential and the assumed amount of hydrogen set, and the standard errors leave that out. The potential feels no long-range field, and nothing keeps a film unpolarised. So a stack's barriers are for the film's middle, between faces whose own can differ by 2 eV. An insulator that is grown on a sheet may meet it quite differently, and its screening of the sheet's gap isn't included.", "A stack has a gap if r²SCAN gives it over 0.3 eV at its one k-point. The others are averaged in, and the mean is unsound if they are the majority.", "By our own rule, a cell is partly crystallised if its cations' strongest Bragg peak is over half a perfect crystal's. Glassy ones have 0.15 to 0.4 of it, and some lie between.", "The hybrid's gaps of these glasses can miss those of real films by about 2 eV either way. Silica's is 9.9 eV against a measured 8.9 (Afanas'ev and Stesmans, 2000).", "The quick quench leaves defects in some films, such as molecules of water, or silicon with under four anions."], "against_photoemission": "This very pair wasn't compared. In the check's ZrO₂ on monolayer MoS₂, the barrier for holes is 1.51 eV below one group's measured value. In the check's ZrO₂ on multilayer MoS₂, the barrier for holes is 0.23 eV above one group's measured value. Those two groups' measurements conflict by about 1.7 eV, once the calculated change with thickness is allowed for. This design may miss by another amount.", "this_stack": {"electron_barrier_ev": 0.988, "hole_barrier_ev": 1.914, "r2scan_gap_at_one_k_point_ev": 2.138}, "mean_of_all_stacks": {"electron_barrier_ev": 1.187, "hole_barrier_ev": 1.716, "percent_with_a_gap": 100.0}, "partly_crystallised": false, "strongest_bragg_peak_of_the_cations": 0.238, "closest_pair_across_without_hydrogen": {"atoms": "S–O", "angstrom": 3.05}, "hydrogens_on_no_anion": 0, "oxygens_with_two_or_more_hydrogens": 1, "quench_ps": 14.4, "structure_from_learned_potential": {"lattice_angstrom": [[11.0, 0.0, 0.0], [-5.5, 9.526, 0.0], [0.0, 0.0, 25.863]], "sites_fractional": [["Mo", 0.1499, 0.654, 0.0605], ["S", 0.8165, 0.321, 0.0003], ["S", 0.8162, 0.3206, 0.1204], ["Mo", 0.3169, 0.9874, 0.0601], ["S", 0.9834, 0.6537, 0.0003], ["S", 0.9831, 0.6548, 0.1206], ["Mo", 0.1503, 0.1545, 0.0601], ["S", 0.8169, 0.8212, 0.0002], ["S", 0.8139, 0.8196, 0.1183], ["Mo", 0.316, 0.4873, 0.0601], ["S", 0.9837, 0.1555, 0.9998], ["S", 0.9829, 0.1541, 0.1201], ["Mo", 0.4824, 0.8205, 0.06], ["S", 0.1493, 0.4877, 0.0003], ["S", 0.1499, 0.4875, 0.1204], ["Mo", 0.4824, 0.3202, 0.0602], ["S", 0.1507, 0.9878, 0.9999], ["S", 0.1508, 0.9882, 0.12], ["Mo", 0.6473, 0.6518, 0.0594], ["S", 0.3167, 0.3212, 0.9999], ["S", 0.3166, 0.3215, 0.1202], ["Mo", 0.8159, 0.9888, 0.0595], ["S", 0.4818, 0.6537, 0.9997], ["S", 0.4826, 0.6541, 0.12], ["Mo", 0.6493, 0.1543, 0.0602], ["S", 0.3159, 0.8203, 0.0001], ["S", 0.3167, 0.8212, 0.1204], ["Mo", 0.8159, 0.4872, 0.0604], ["S", 0.4832, 0.1542, 0.0001], ["S", 0.4828, 0.1543, 0.1202], ["Mo", 0.9843, 0.8209, 0.06], ["S", 0.649, 0.4852, 1.0], ["S", 0.6482, 0.487, 0.1201], ["Mo", 0.9832, 0.3212, 0.0603], ["S", 0.6487, 0.9879, 0.9999], ["S", 0.6493, 0.9876, 0.1199], ["O", 0.6494, 0.0395, 0.7513], ["O", 0.4232, 0.7059, 0.6992], ["O", 0.5467, 0.5624, 0.5011], ["Zr", 0.8944, 0.7554, 0.271], ["O", 0.7909, 0.3693, 0.6252], ["O", 0.6051, 0.7618, 0.8014], ["O", 0.928, 0.8877, 0.4922], ["Ti", 0.4092, 0.5479, 0.552], ["O", 0.5294, 0.0179, 0.4355], ["O", 0.9472, 0.2588, 0.5932], ["O", 0.4289, 0.7469, 0.4404], ["Zr", 0.5035, 0.3412, 0.4988], ["O", 0.8345, 0.0673, 0.3198], ["O", 0.5783, 0.4944, 0.6334], ["O", 0.6521, 0.3377, 0.446], ["O", 0.7201, 0.6347, 0.8909], ["Ti", 0.7265, 0.7185, 0.4925], ["Ti", 0.2196, 0.1319, 0.4085], ["Zr", 0.9146, 0.2507, 0.358], ["Zr", 0.146, 0.6778, 0.5566], ["O", 0.3162, 0.4749, 0.6191], ["O", 0.2274, 0.4925, 0.4085], ["O", 0.5746, 0.8587, 0.3581], ["O", 0.6685, 0.8656, 0.4965], ["Zr", 0.9045, 0.0689, 0.4938], ["O", 0.602, 0.4719, 0.7818], ["O", 0.0572, 0.2748, 0.4998], ["O", 0.4187, 0.1403, 0.5219], ["O", 0.6785, 0.3003, 0.7223], ["O", 0.7996, 0.0947, 0.4263], ["Zr", 0.7644, 0.5424, 0.6014], ["O", 0.1078, 0.2077, 0.6514], ["Ti", 0.0995, 0.648, 0.3331], ["Ti", 0.7515, 0.8863, 0.3381], ["O", 0.2646, 0.7668, 0.3764], ["Zr", 0.8039, 0.4707, 0.3907], ["O", 0.6931, 0.746, 0.2877], ["O", 0.686, 0.4055, 0.5441], ["O", 0.4779, 0.5846, 0.3547], ["O", 0.2325, 0.7106, 0.7792], ["Zr", 0.1488, 0.2924, 0.5764], ["O", 0.2352, 0.5901, 0.3122], ["O", 0.7568, 0.838, 0.4102], ["Ti", 0.2299, 0.2702, 0.2904], ["O", 0.3639, 0.2735, 0.4396], ["O", 0.9179, 0.3708, 0.431], ["O", 0.9559, 0.9087, 0.2208], ["Ti", 0.6089, 0.8933, 0.4278], ["O", 0.6575, 0.6919, 0.6986], ["Ti", 0.5702, 0.5458, 0.3053], ["O", 0.9885, 0.6876, 0.594], ["O", 0.9372, 0.9037, 0.6389], ["Zr", 0.598, 0.1133, 0.6845], ["O", 0.5357, 0.0587, 0.6026], ["Zr", 0.8734, 0.1699, 0.7711], ["O", 0.8033, 0.9982, 0.5704], ["Zr", 0.1013, 0.4605, 0.4676], ["O", 0.6557, 0.9546, 0.6529], ["O", 0.0555, 0.7221, 0.2794], ["O", 0.746, 0.1752, 0.5126], ["O", 0.7875, 0.7129, 0.5577], ["Ti", 0.2822, 0.0343, 0.6835], ["O", 0.9537, 0.4598, 0.3355], ["Zr", 0.5858, 0.4141, 0.7093], ["Zr", 0.6266, 0.8478, 0.7328], ["O", 0.4134, 0.8801, 0.5263], ["O", 0.7288, 0.5674, 0.2443], ["Ti", 0.8343, 0.3189, 0.5616], ["O", 0.241, 0.1594, 0.3397], ["O", 0.8185, 0.5702, 0.688], ["O", 0.1561, 0.67, 0.4748], ["Zr", 0.6985, 0.6537, 0.817], ["Zr", 0.9084, 0.7878, 0.7071], ["O", 0.8014, 0.6419, 0.4475], ["Zr", 0.8808, 0.0647, 0.6448], ["O", 0.4531, 0.2024, 0.6769], ["O", 0.8449, 0.2076, 0.6881], ["Ti", 0.471, 0.585, 0.6625], ["O", 0.093, 0.5427, 0.6789], ["O", 0.1161, 0.8275, 0.7011], ["O", 0.1023, 0.316, 0.3174], ["O", 0.3924, 0.4266, 0.7098], ["O", 0.2439, 0.5366, 0.5347], ["Zr", 0.8957, 0.4168, 0.7013], ["O", 0.3477, 0.354, 0.5441], ["O", 0.0682, 0.0918, 0.5539], ["Zr", 0.3078, 0.8579, 0.4502], ["Ti", 0.3599, 0.6473, 0.375], ["O", 0.2844, 0.776, 0.6136], ["O", 0.1659, 0.174, 0.2317], ["Ti", 0.366, 0.0025, 0.5665], ["O", 0.9851, 0.6736, 0.3837], ["O", 0.4115, 0.4107, 0.2746], ["O", 0.2109, 0.1076, 0.7295], ["O", 0.1876, 0.9485, 0.4231], ["O", 0.0885, 0.263, 0.7575], ["O", 0.9149, 0.3677, 0.7728], ["O", 0.9774, 0.4758, 0.5349], ["O", 0.1779, 0.8713, 0.5294], ["O", 0.0387, 0.0808, 0.4251], ["O", 0.2317, 0.0081, 0.614], ["O", 0.8528, 0.0978, 0.8407], ["Ti", 0.2068, 0.2653, 0.7131], ["O", 0.9271, 0.8663, 0.3379], ["Zr", 0.2458, 0.7351, 0.6884], ["O", 0.3944, 0.9553, 0.702], ["Zr", 0.591, 0.9111, 0.5731], ["O", 0.8497, 0.9705, 0.7224], ["Zr", 0.0143, 0.8862, 0.5683], ["Ti", 0.6921, 0.1911, 0.4412], ["O", 0.5236, 0.7062, 0.593], ["O", 0.6787, 0.4973, 0.3437], ["O", 0.8821, 0.7575, 0.7815], ["Zr", 0.9581, 0.8358, 0.4139], ["O", 0.7269, 0.2467, 0.3686], ["H", 0.7348, 0.4846, 0.2373], ["H", 0.1856, 0.4851, 0.3093], ["H", 0.0897, 0.0769, 0.2278], ["H", 0.8898, 0.9269, 0.203], ["H", 0.7461, 0.6871, 0.9225], ["H", 0.2446, 0.6385, 0.7954], ["H", 0.8191, 0.0465, 0.8722], ["H", 0.1572, 0.7143, 0.7967]]}, "structure_after_r2scan": {"lattice_angstrom": [[11.0, 0.0, 0.0], [-5.5, 9.526, 0.0], [0.0, 0.0, 25.863]], "sites_fractional": [["Mo", 0.1014, 0.6333, 0.0605], ["S", 0.7684, 0.3006, 0.0], ["S", 0.7678, 0.3001, 0.1208], ["Mo", 0.2686, 0.9667, 0.0598], ["S", 0.935, 0.6334, 0.0001], ["S", 0.9349, 0.6337, 0.121], ["Mo", 0.1016, 0.1336, 0.0601], ["S", 0.7681, 0.8006, 0.0007], ["S", 0.7673, 0.7999, 0.1202], ["Mo", 0.268, 0.4666, 0.0601], ["S", 0.9347, 0.134, 0.9999], ["S", 0.9353, 0.1335, 0.1209], ["Mo", 0.435, 0.7999, 0.0602], ["S", 0.101, 0.4666, 0.0], ["S", 0.1018, 0.4667, 0.1208], ["Mo", 0.4344, 0.2997, 0.0599], ["S", 0.1015, 0.9666, 0.9996], ["S", 0.1036, 0.9678, 0.1201], ["Mo", 0.6003, 0.6322, 0.0603], ["S", 0.2678, 0.3001, 0.9996], ["S", 0.2683, 0.3002, 0.1204], ["Mo", 0.7682, 0.9679, 0.0603], ["S", 0.4347, 0.6331, 0.9997], ["S", 0.4343, 0.6329, 0.1207], ["Mo", 0.6013, 0.1335, 0.0602], ["S", 0.2681, 0.7992, 0.9998], ["S", 0.2685, 0.8004, 0.1206], ["Mo", 0.7679, 0.467, 0.0604], ["S", 0.4352, 0.1334, 0.9995], ["S", 0.4344, 0.1333, 0.1205], ["Mo", 0.9358, 0.8004, 0.0604], ["S", 0.6013, 0.4663, 0.9998], ["S", 0.5999, 0.4655, 0.1205], ["Mo", 0.9348, 0.3001, 0.0605], ["S", 0.6015, 0.9671, 0.9998], ["S", 0.6012, 0.967, 0.1207], ["O", 0.6747, 0.0545, 0.7511], ["O", 0.4464, 0.7146, 0.6999], ["O", 0.5595, 0.5709, 0.502], ["Zr", 0.8864, 0.7337, 0.2727], ["O", 0.796, 0.3697, 0.6246], ["O", 0.6426, 0.7835, 0.8015], ["O", 0.9418, 0.8963, 0.492], ["Ti", 0.4235, 0.5566, 0.5535], ["O", 0.5402, 0.0242, 0.4346], ["O", 0.9587, 0.2632, 0.5926], ["O", 0.4428, 0.7522, 0.4429], ["Zr", 0.5145, 0.3484, 0.4983], ["O", 0.8434, 0.0689, 0.3218], ["O", 0.5995, 0.5019, 0.6345], ["O", 0.6612, 0.3444, 0.4439], ["O", 0.7564, 0.6529, 0.8907], ["Ti", 0.7389, 0.7275, 0.4923], ["Ti", 0.2304, 0.1356, 0.4091], ["Zr", 0.9279, 0.252, 0.36], ["Zr", 0.1589, 0.6815, 0.5636], ["O", 0.3399, 0.4811, 0.6205], ["O", 0.2351, 0.4992, 0.4112], ["O", 0.581, 0.8564, 0.3592], ["O", 0.6823, 0.8741, 0.4967], ["Zr", 0.9176, 0.0776, 0.4945], ["O", 0.6316, 0.4869, 0.7824], ["O", 0.0699, 0.2827, 0.4999], ["O", 0.4341, 0.1485, 0.5212], ["O", 0.7152, 0.3184, 0.7233], ["O", 0.8123, 0.1029, 0.4266], ["Zr", 0.7806, 0.5498, 0.5993], ["O", 0.1252, 0.2239, 0.6525], ["Ti", 0.1125, 0.6509, 0.3355], ["Ti", 0.76, 0.8862, 0.3386], ["O", 0.2772, 0.7702, 0.3797], ["Zr", 0.8184, 0.4775, 0.3908], ["O", 0.6917, 0.743, 0.2888], ["O", 0.698, 0.412, 0.5426], ["O", 0.4879, 0.5812, 0.3589], ["O", 0.2072, 0.6714, 0.773], ["Zr", 0.166, 0.3046, 0.5771], ["O", 0.2535, 0.5978, 0.3136], ["O", 0.7674, 0.8449, 0.4111], ["Ti", 0.2351, 0.2641, 0.2914], ["O", 0.3742, 0.2807, 0.4394], ["O", 0.9263, 0.3789, 0.4342], ["O", 0.9497, 0.8897, 0.2237], ["Ti", 0.6203, 0.8993, 0.4281], ["O", 0.6833, 0.7053, 0.6978], ["Ti", 0.5743, 0.5464, 0.3066], ["O", 0.0017, 0.7, 0.5957], ["O", 0.9598, 0.9161, 0.6389], ["Zr", 0.6232, 0.128, 0.6853], ["O", 0.5574, 0.0738, 0.6033], ["Zr", 0.9048, 0.1917, 0.7678], ["O", 0.8191, 0.003, 0.5703], ["Zr", 0.1097, 0.4696, 0.4704], ["O", 0.6764, 0.9666, 0.6532], ["O", 0.0568, 0.7149, 0.2821], ["O", 0.7564, 0.1762, 0.5125], ["O", 0.8016, 0.7214, 0.5576], ["Ti", 0.3038, 0.0394, 0.6851], ["O", 0.972, 0.4635, 0.3384], ["Zr", 0.6134, 0.4241, 0.7109], ["Zr", 0.6521, 0.8633, 0.7327], ["O", 0.438, 0.8974, 0.526], ["O", 0.7175, 0.5639, 0.2385], ["Ti", 0.8432, 0.3204, 0.5616], ["O", 0.2519, 0.1548, 0.34], ["O", 0.8437, 0.5818, 0.6861], ["O", 0.1752, 0.679, 0.4817], ["Zr", 0.7301, 0.6699, 0.8171], ["Zr", 0.9339, 0.7971, 0.7052], ["O", 0.8123, 0.6491, 0.4473], ["Zr", 0.9012, 0.0734, 0.644], ["O", 0.4789, 0.2114, 0.6835], ["O", 0.8692, 0.2213, 0.6869], ["Ti", 0.4962, 0.5934, 0.6641], ["O", 0.1129, 0.5643, 0.6593], ["O", 0.1417, 0.8358, 0.7], ["O", 0.1143, 0.3147, 0.3204], ["O", 0.4174, 0.4354, 0.7108], ["O", 0.2502, 0.5358, 0.5395], ["Zr", 0.9248, 0.4332, 0.6944], ["O", 0.3614, 0.3616, 0.544], ["O", 0.0832, 0.1017, 0.5553], ["Zr", 0.3212, 0.8653, 0.4529], ["Ti", 0.372, 0.6513, 0.3779], ["O", 0.3158, 0.8004, 0.6132], ["O", 0.1596, 0.1618, 0.2345], ["Ti", 0.3858, 0.0134, 0.5676], ["O", 0.0024, 0.6776, 0.3877], ["O", 0.416, 0.4075, 0.2764], ["O", 0.224, 0.1102, 0.728], ["O", 0.1977, 0.9529, 0.4255], ["O", 0.1187, 0.2724, 0.7597], ["O", 0.9703, 0.4006, 0.7645], ["O", 0.9854, 0.4827, 0.5379], ["O", 0.1952, 0.8793, 0.5336], ["O", 0.0491, 0.0863, 0.4239], ["O", 0.2606, 0.0283, 0.6162], ["O", 0.8652, 0.1239, 0.8387], ["Ti", 0.231, 0.2737, 0.7129], ["O", 0.9277, 0.8578, 0.3382], ["Zr", 0.2727, 0.744, 0.6874], ["O", 0.4173, 0.9597, 0.7029], ["Zr", 0.6075, 0.9209, 0.5737], ["O", 0.8734, 0.9872, 0.722], ["Zr", 0.0286, 0.8949, 0.5669], ["Ti", 0.7023, 0.1979, 0.441], ["O", 0.5399, 0.7153, 0.5935], ["O", 0.7151, 0.526, 0.3389], ["O", 0.911, 0.7708, 0.7796], ["Zr", 0.9695, 0.8402, 0.4135], ["O", 0.7419, 0.255, 0.369], ["H", 0.7098, 0.4774, 0.2265], ["H", 0.206, 0.4944, 0.3095], ["H", 0.0849, 0.0633, 0.231], ["H", 0.8864, 0.8954, 0.1992], ["H", 0.7694, 0.7075, 0.9214], ["H", 0.1547, 0.5717, 0.7814], ["H", 0.7875, 0.0547, 0.8584], ["H", 0.157, 0.7127, 0.7893]]}, "definitions": "The barrier for holes is the channel's valence edge less the insulator's, and that for electrons is the insulator's conduction edge less the channel's. By our own rule, the glass's valence edge passes over one filled level for every 20 anions, which in oxides usually puts it 0.2 to 0.7 eV under the highest, and with nitrogen can put it further. Its conduction edge passes over up to as many empty levels that are spread over fewer than ten atoms.", "run_times": ["r²SCAN and HSE06 on the channel in our DFT code, 2 runs (3 to 12 atoms): 8 to 30 s each on 16 vCPUs (AMD EPYC, Intel Xeon).", "melt, quench and vibrations of the glass with PET-MAD, 6 runs (105 atoms): 2,204 to 2,506 s each on 4 vCPUs (AMD EPYC).", "r²SCAN relaxation of the glass in our DFT code, 6 runs (105 atoms): 229 to 558 s each on 16 vCPUs (AMD EPYC).", "levels of the glass in our DFT code, once with HSE06 and twice with dielectric-dependent PBE0, 6 runs (105 atoms): 241 to 384 s each on 16 vCPUs (AMD EPYC).", "melt and quench of the film with PET-MAD, 16 runs (123 atoms): 2,010 to 2,421 s each on 4 vCPUs (AMD EPYC).", "relaxation of the sheet on the film with PET-MAD and D3, 16 runs (159 atoms): 351 to 677 s each on 4 vCPUs (AMD EPYC, Intel Xeon).", "r²SCAN+rVV10 relaxation of the stack in our DFT code, 16 runs (159 atoms): 66 to 162 s each on 16 vCPUs (AMD EPYC, Intel Xeon)."]}